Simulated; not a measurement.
{"formula": "Na2BaTiO4", "space_group": "I-42m", "property": "lattice thermal conductivity", "of": {"temperature_K": 300}, "method": {"name": "the phonons' Boltzmann equation by relaxation times, with three-phonon and isotope scattering, and wave-like tunnelling between branches, on forces from r²SCAN", "program": "The DFT code and phono3py 4.13, with our own scripts for the force constants", "known_error": "In our tests near 300 K, some in PBEsol, crystals that were too anharmonic for this method or had imaginary modes came out at 0.3 to 4 times the measured value."}, "notes": ["The crystal is taken as perfectly ordered, and any mixing of its elements on one kind of site, as in a solid solution, would usually lower the conductivity, and greatly if their masses differ widely.", "Wavevectors q are in the reciprocal axes of the conventional cell.", "The remaining notes are on the crystal's structure and ground state.", "In a wide-gap oxide of Ti, V, Nb, Ta, Mo or W, the gap in r²SCAN is typically 0 to 15% below the measured edge of absorption, by our tests."], "caution": "Some of these results are doubtful; see the notes after them.", "values": {"conductivity_W_per_m_K": null}, "structure": {"cell": {"a": 5.813, "c": 7.174}, "sites": [["Na", "4d", 0, 0.5, 0.25], ["Ba", "2a", 0, 0, 0], ["Ti", "2b", 0, 0, 0.5], ["O", "8i", 0.1833, 0.1833, 0.3559]], "relaxed_in": "r²SCAN", "starting_structure": "a calculated one from the Alexandria database"}, "ground_state": {"method": "r²SCAN", "program": "dft", "energy_above_hull_meV_per_atom": 7, "magnetic_order": "none"}, "notes_on_the_results": {"notes": ["The conductivity isn't settled, since the fitted force constants give imaginary phonons, among them a long sound wave of 13i cm⁻¹ at q = (1/6, 0, 0) (in the Brillouin zone of I-42m), moving the atoms mostly perpendicular to c, with 45% of its kinetic energy on Ba, 23% on O, 17% on Na and 16% on Ti, so the crystal may be unstable at 0 K in this method, though the error from the fit or the k-points can be as large in a soft mode.", "With the imaginary modes simply left out, phono3py gives 2.5 W/(m K) at 300 K, as a mean over directions, with principal values from 1.9 to 2.8. That is by relaxation times and tunnelling, and without four-phonon scattering. It may be far off, and counts as no value. In our test in DFT, five real crystals with modes of up to 110i cm⁻¹ came out at 0.3 to 1.9 times their measured conductivities.", "A separate calculation of its harmonic spectrum, by frozen waves, found no imaginary mode at its own wavevectors."]}, "run_times": {"this_property": ["Drawing of randomly displaced supercells: 1 s on 4 vCPUs (AMD EPYC).", "r²SCAN single point, 130 runs: from 11 s (24 atoms, 12 k-points) to 36 s (40 atoms, 9 k-points) on 4 vCPUs (Intel Xeon), summing to 44 min.", "r²SCAN single point, 14 runs (40 atoms, 12 k-points): 7 to 18 s each on 16 vCPUs, summing to 2.9 min.", "r²SCAN DFPT permittivity and Born charges with their ground state (8 atoms, 72 k-points, further k-points of its own for the field's response): 16 s on 4 vCPUs (Intel Xeon).", "phono3py, harmonic phonons, after a fit of force constants to given forces (8 atoms, 1,458 q-points): 23 s on 16 vCPUs (AMD EPYC).", "phono3py, phonon Boltzmann transport by relaxation times with three-phonon scattering, after a fit of force constants to given forces (8 atoms, 1,458 q-points): 1.7 min on 16 vCPUs (AMD EPYC).", "Together these used 4.3 vCPU-hours."]}}